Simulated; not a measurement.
{"formula": "LiAsO3", "space_group": "R-3", "property": "infrared spectrum", "method": {"name": "r²SCAN, from the harmonic vibrations at Γ and the Born charges", "program": "dft", "known_error": "In our tests of r²SCAN on 200 measured infrared and Raman lines of 41 crystals, half of the frequencies were within 1.6% and nine in ten within 7%, soft ones worst, but no intensity was compared with a measurement."}, "notes": ["By symmetry, the optical modes are 5Ag + 5Eg, seen in Raman spectra alone; and 4Au + 4Eu, seen in infrared spectra alone.", "Only a few kinds of bond are examined in naming a mode's motion, so it may also stretch others.", "The lines are at their harmonic, transverse frequencies. Stability away from Γ wasn't calculated. Intensities are areas, averaged over directions and for a mole of the formula as it's written. A relative one has the largest as 100, and is null where symmetry forbids the line. Brackets give the direction of the field that is absorbed. Only the main shares of the kinetic energy are given.", "The remaining notes are on the crystal's structure and ground state.", "The gap in r²SCAN is typically 20 to 30% too narrow, by our tests."], "caution": "Some of these results are doubtful; see the notes after them.", "structure": {"cell": {"a": 4.814, "c": 14.187}, "sites": [["Li", "6c", 0, 0, 0.134], ["As", "6c", 0, 0, 0.3387], ["O", "18f", 0.0079, 0.3762, 0.9274]], "relaxed_in": "r²SCAN", "starting_structure": "a measured one from the Crystallography Open Database"}, "values": {"infrared_active_lines": 8, "strongest_line_cm-1": 376, "its_intensity_km_per_mol": 1246, "total_intensity_km_per_mol": 3208, "highest_polar_longitudinal_frequency_cm-1": 779, "lines": [{"frequency_cm-1": 204, "symmetry": "Ag", "relative_intensity": null, "raman_active": true, "kinetic_energy": "As 89%"}, {"frequency_cm-1": 282, "symmetry": "Au (∥ c)", "relative_intensity": 27, "raman_active": false, "kinetic_energy": "Li 63%, O 37%"}, {"frequency_cm-1": 287, "symmetry": "Eg", "relative_intensity": null, "raman_active": true, "kinetic_energy": "O 90%"}, {"frequency_cm-1": 318, "symmetry": "Eu (⊥ c)", "relative_intensity": 8, "raman_active": false, "kinetic_energy": "Li 86%"}, {"frequency_cm-1": 321, "symmetry": "Ag", "relative_intensity": null, "raman_active": true, "kinetic_energy": "Li 91%"}, {"frequency_cm-1": 362, "symmetry": "Eg", "relative_intensity": null, "raman_active": true, "kinetic_energy": "Li 57%, As 30%"}, {"frequency_cm-1": 376, "symmetry": "Eu (⊥ c)", "relative_intensity": 100, "raman_active": false, "kinetic_energy": "O 75%, As 19%"}, {"frequency_cm-1": 386, "symmetry": "Au (∥ c)", "relative_intensity": 9, "raman_active": false, "kinetic_energy": "O 70%, Li 28%"}, {"frequency_cm-1": 413, "symmetry": "Ag", "relative_intensity": null, "raman_active": true, "kinetic_energy": "O 100%"}, {"frequency_cm-1": 427, "symmetry": "Eg", "relative_intensity": null, "raman_active": true, "kinetic_energy": "As 61%, Li 27%"}, {"frequency_cm-1": 518, "symmetry": "Eg", "relative_intensity": null, "raman_active": true, "kinetic_energy": "O 88%", "motion": "stretches As–O"}, {"frequency_cm-1": 542, "symmetry": "Eu (⊥ c)", "relative_intensity": 87, "raman_active": false, "kinetic_energy": "O 86%", "motion": "stretches As–O"}, {"frequency_cm-1": 606, "symmetry": "Eu (⊥ c)", "relative_intensity": 4, "raman_active": false, "kinetic_energy": "O 98%", "motion": "stretches As–O"}, {"frequency_cm-1": 639, "symmetry": "Ag", "relative_intensity": null, "raman_active": true, "kinetic_energy": "O 97%", "motion": "stretches As–O"}, {"frequency_cm-1": 659, "symmetry": "Au (∥ c)", "relative_intensity": 19, "raman_active": false, "kinetic_energy": "O 63%, As 33%", "motion": "stretches As–O"}, {"frequency_cm-1": 702, "symmetry": "Au (∥ c)", "relative_intensity": 4, "raman_active": false, "kinetic_energy": "O 93%", "motion": "stretches As–O"}, {"frequency_cm-1": 724, "symmetry": "Ag", "relative_intensity": null, "raman_active": true, "kinetic_energy": "O 99%", "motion": "stretches As–O"}, {"frequency_cm-1": 742, "symmetry": "Eg", "relative_intensity": null, "raman_active": true, "kinetic_energy": "O 97%", "motion": "stretches As–O"}]}, "ground_state": {"method": "r²SCAN", "program": "dft", "energy_above_hull_meV_per_atom": 0, "magnetic_order": "none"}, "notes_on_the_results": {"notes": ["The second strongest line, at 542 cm⁻¹, is 87% as strong as the strongest, so a small error could make them change places.", "The Born charges, as means over directions and each element's atoms, are 1.19 for Li, 4.15 for As and −1.78 for O. A line's dipole needn't follow from the mean Born charges, since their principal values run from 2.74 to 4.86 for As and from −2.46 to −1.23 for O.", "The remaining notes are on the crystal's structure and ground state.", "Learned potentials relaxed some other structures of this formula and put them higher, and DFT didn't calculate them, so one may still be lower."]}, "run_times": {"this_property": ["r²SCAN DFPT Γ-point phonons, permittivity and Born charges with their ground state (10 atoms, 100 k-points, further k-points of its own for the field's response): 13 s on 16 vCPUs (AMD EPYC)."]}}